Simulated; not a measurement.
{"formula": "SrZn3Ti4O12", "space_group": "Im-3", "property": "refractive index and optical absorption", "method": {"name": "r²SCAN by independent particles, moved to HSE06's gap, without excitons, local fields, phonons or spin–orbit coupling", "program": "dft", "known_error": "In our tests on 54 crystals with direct gaps over 1.2 eV, it missed the refractive index measured below the gap by 3% on average, while Abbe numbers were about a quarter too high, and absorption near the edge was often only half the measured."}, "notes": ["The onsets share the error of HSE06's gap. In our tests on 25 oxides of early transition metals to which it gave 2 to 4 eV, HSE06 missed the measured gap, mostly an edge of absorption, by 0.4 eV on average, and was usually too wide.", "The remaining notes are on the crystal's structure and ground state.", "The gap in r²SCAN is typically 20 to 30% too narrow, by our tests."], "values": {"refractive_index_at_long_wavelengths": 2.34, "electronic_permittivity": 5.47, "refractive_index_at_589_nm": 2.44, "abbe_number": 17, "onset_of_direct_absorption_at_1_per_μm_eV": 3.75, "onset_above_band_gap_eV": 0.2, "onset_of_direct_absorption_at_10_per_μm_eV": 3.89, "direct_absorption_at_589_nm_per_μm": 0, "efficiency_of_an_ideal_solar_cell_0.5_μm_thick_by_direct_absorption_percent": 0.5}, "structure": {"cell": {"a": 7.469}, "sites": [["Sr", "2a", 0, 0, 0], ["Zn", "6b", 0, 0.5, 0.5], ["Ti", "8c", 0.25, 0.25, 0.25], ["O", "24g", 0, 0.1861, 0.3023]], "relaxed_in": "r²SCAN", "starting_structure": "a calculated one from the Open Quantum Materials Database"}, "ground_state": {"method": "r²SCAN", "program": "dft", "energy_above_hull_meV_per_atom": 50, "magnetic_order": "none"}, "notes_on_the_results": {"notes": ["Every transition is moved up by 1.20 eV, which makes the least direct gap 3.55 eV, as in HSE06. That is also its band gap.", "The transition across r²SCAN's least direct gap, at H, is forbidden or nearly so: its Kane energy 2|p|²/m is under 0.01 eV. The first transition at that point whose mean Kane energy is 1 eV or more lies 0.25 eV higher.", "Up to 11 eV, the mean ε₂, smoothed by 0.1 eV, has peaks of 7.4 at 5.7 eV, 4.7 at 7.3 eV and 5.4 at 9.2 eV."]}, "run_times": {"this_property": ["HSE06 single point (20 atoms, 4×4×4 k-mesh): 19 s on 16 vCPUs (AMD EPYC).", "r²SCAN single point with independent-particle optics (20 atoms, 5×5×5 k-mesh, 159 bands, k·p interpolation between the k-points): 45 s on 4 vCPUs (AMD EPYC).", "r²SCAN single point with independent-particle optics (20 atoms, 5×5×5 k-mesh, 1 k-point for the optics, 52 empty bands): 12 s on 4 vCPUs (AMD EPYC).", "Together these used 8.9 vCPU-minutes."]}}